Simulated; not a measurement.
{"formula": "Sr2MnZrS5", "space_group": "Cmc2_1", "property": "Bader charges", "method": {"name": "r²SCAN, with Bader's analysis of the density", "program": "our DFT code", "known_error": "In our tests on over 100 crystals, our DFT code's and VASP's mean charges of an element differed by 0.01 e in the median, and by about 0.3 e at most, in perchlorates, where our DFT code's match a calculation with all the electrons."}, "notes": ["Sites are numbered by element in the order of the structure's list, and are given only where an element's atoms differ by 0.05 e or more.", "A Bader charge is not an oxidation state: in a salt it's usually smaller, and in an alloy it also counts how the atoms share the space.", "Our own script averages the atoms' charges, and gives any maximum of the density on a bond between two like atoms of a non-metal or metalloid to those atoms.", "The remaining notes are on the crystal's structure and ground state.", "r²SCAN can choose the wrong magnetic order, or give one to a crystal that really has none."], "caution": "The crystal's structure or ground state is in some doubt; see the notes after the results.", "structure": {"cell": {"a": 3.927, "b": 17.093, "c": 12.513}, "sites": [["Sr", "4a", 0, 0.102, 0], ["Sr", "4a", 0, 0.127, 0.3634], ["Mn", "4a", 0, 0.4418, 0.2301], ["Zr", "4a", 0, 0.2127, 0.6528], ["S", "4a", 0, 0.062, 0.6238], ["S", "4a", 0, 0.2803, 0.014], ["S", "4a", 0, 0.3033, 0.2914], ["S", "4a", 0, 0.3581, 0.6743], ["S", "4a", 0, 0.501, 0.3972]], "relaxed_in": "r²SCAN", "starting_structure": "a calculated one from the Alexandria database"}, "values": {"mean_charges_e": {"Sr": 1.55, "Mn": 1.18, "Zr": 2.21, "S": -1.3}, "charges_of_unlike_sites_e": {"S1": -1.23, "S2": -1.29, "S3": -1.28, "S4": -1.34, "S5": -1.36}, "mean_basin_volumes_Å3": {"Sr": 18.7, "Mn": 13.1, "Zr": 12.7, "S": 29.4}}, "ground_state": {"method": "r²SCAN", "program": "our DFT code", "energy_above_hull_meV_per_atom": 19, "magnetic_order": "antiferromagnetic"}, "notes_on_the_results": {"notes": ["The remaining notes are on the crystal's structure and ground state.", "Without a U, the gap in r²SCAN of a compound with moments on an open d shell can be several times too narrow."]}, "run_times": {"this_property": ["Our DFT code, r²SCAN single point with Bader charges (36 atoms, 48 k-points, spin-polarised): 81 s on 16 vCPUs (AMD EPYC)."]}}